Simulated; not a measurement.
{"formula": "Sc2Co3Si", "space_group": "R-3m", "property": "electric field gradients and quadrupole couplings", "method": {"name": "r²SCAN", "program": "dft", "known_error": "In our tests on 74 crystals, none a known magnet or with a U, 83 quadrupole couplings lay typically 10% from the measured ones, but small ones can be far off, and in four salts with nearly degenerate d orbitals Fe's Mössbauer splittings were mostly 1.6 to 3 times too large."}, "notes": ["The gradients are for atoms at rest. Vzz is the tensor's principal value of largest size. A coupling is the size of eQVzz/h, for the isotope's tabulated quadrupole moment Q (Stone, IAEA, INDC(NDS)-0833, 2021).", "The gradients are those of the magnetic state, whose order, uneven filling of the orbitals or slight distortion can give a site a gradient or an asymmetry that the structure's symmetry forbids. Where it makes a site's atoms differ, the largest is given. An NQR line leaves out the hyperfine field of that order, which would split it.", "The remaining notes are on the crystal's structure and ground state.", "r²SCAN puts the magnetic metals Cr, Fe and Co too low in energy beside many of their compounds, so one that has been made can seem unstable, most of all where that element is among its competing phases.", "r²SCAN can give a metal moments that are too large, or that the real one lacks, and can choose the wrong order."], "caution": "Some of these results are doubtful; see the notes after them.", "values": {"sites": {"Sc": {"Vzz_1e21_V_per_m2": -0.38, "asymmetry": 0.0, "Vzz_axis": "along c (towards a neighbouring Sc)", "isotope": "45Sc", "quadrupole_coupling_size_MHz": 2.01, "highest_NQR_line_MHz": 0.43}, "Co": {"Vzz_1e21_V_per_m2": 3.83, "asymmetry": 0.49, "isotope": "59Co", "quadrupole_coupling_size_MHz": 38.9, "highest_NQR_line_MHz": 8.12}, "Si": {"Vzz_1e21_V_per_m2": -1.07, "asymmetry": 0.0}}}, "structure": {"cell": {"a": 4.948, "c": 11.641}, "sites": [["Sc", "6c", 0, 0, 0.3775], ["Co", "9d", 0.5, 0, 0.5], ["Si", "3a", 0, 0, 0]], "relaxed_in": "r²SCAN", "starting_structure": "a guess, made by putting other elements into a known structure and scaling its cell"}, "ground_state": {"method": "r²SCAN", "program": "dft", "energy_above_hull_meV_per_atom": 37, "magnetic_order": "ferromagnetic"}, "notes_on_the_results": {"notes": ["At Co and Si, a coarser mesh of k-points may change the gradient by up to a quarter, or by 0.04 × 10²¹ V/m² where it is small.", "The remaining notes are on the crystal's structure and ground state.", "Another structure of this formula, one from the Materials Project in space group P6_3/mmc, lies 22 meV per atom below the crystal."]}, "run_times": {"this_property": ["r²SCAN single point with electric field gradients, 2 runs (6 atoms, spin-polarised): 18 s (13×13×13 k-mesh) and 35 s (17×17×17 k-mesh) on 16 vCPUs (AMD EPYC)."]}}